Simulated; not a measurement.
{"formula": "RbAuSe", "space_group": "Cmcm", "property": "effective masses", "method": {"name": "r²SCAN+rVV10 without spin–orbit coupling or phonons, as the bare bands' conductivity masses, averaged over each edge's carriers at 300 K", "program": "The DFT code and BoltzTraP2 26.3.1", "known_error": "In our tests against HSE06 with spin–orbit coupling, r²SCAN's mean masses were 8% off for the electrons of 12 semiconductors and 13% off for the holes of nine, which were mostly too light."}, "notes": ["A carrier's mass is the harmonic mean over directions.", "The distance to the next band is the least at one k-point, among the states within 0.1 eV of the edge.", "Spin–orbit coupling on its heavy atoms can change the masses markedly.", "Coordinates of k are in the reciprocal axes of the conventional cell.", "The remaining notes are on the crystal's structure and ground state.", "The gap in r²SCAN+rVV10 is typically 20 to 30% too narrow, by our tests.", "With spin–orbit coupling a gap in r²SCAN+rVV10 is usually too narrow, so it needn't be nearer the real one than the gap without."], "structure": {"cell": {"a": 6.719, "b": 8.348, "c": 6.688}, "sites": [["Rb", "4c", 0, 0.3686, 0.25], ["Au", "4a", 0, 0, 0], ["Se", "4c", 0, 0.788, 0.25]], "relaxed_in": "r²SCAN+rVV10", "starting_structure": "a measured one from the Crystallography Open Database"}, "values": {"electron_mass_mₑ": 0.41, "electron_masses_by_direction_mₑ": {"along c": 0.29, "along b": 0.33, "along a": 1.1}, "electron_density_of_states_mass_mₑ": 0.71, "effective_density_of_conduction_states_at_300_K_per_cm3": 1.5e+19, "conduction_bottom_at": "near k = (0, 0.15, 0)", "distance_to_the_next_conduction_band_eV": 0.13, "hole_mass_mₑ": 0.92, "hole_masses_by_direction_mₑ": {"along c": 0.54, "along a": 0.96, "along b": 2.9}, "hole_density_of_states_mass_mₑ": 1.0, "effective_density_of_valence_states_at_300_K_per_cm3": 2.7e+19, "valence_top_at": "zone-boundary point k = (0, 1, 0)", "distance_to_the_next_valence_band_eV": 0.98}, "ground_state": {"method": "r²SCAN+rVV10", "program": "dft", "energy_above_hull_meV_per_atom": 0, "magnetic_order": "none"}, "run_times": {"this_property": ["r²SCAN+rVV10 single point with band energies (6 atoms, 60 k-points, bands at 60 k-points): 10 s on 4 vCPUs (AMD EPYC).", "r²SCAN+rVV10 single point with band energies, 5 runs (6 atoms, 60 k-points): from 8 s (bands at 245 k-points) to 11 s (bands at 320 k-points) on 16 vCPUs (AMD EPYC), summing to 48 s.", "BoltzTraP2, band interpolation and Boltzmann transport (6 atoms, 4 bands, 802 irreducible k-points): 24 s on 4 vCPUs (Intel Xeon).", "Together these used 15 vCPU-minutes."]}}